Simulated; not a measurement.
{"formula": "EuS", "space_group": "Fm-3m", "property": "sound speeds, the Debye temperature, and rough estimates of the thermal conductivity", "method": {"name": "Christoffel's equation for sound, starting from the crystal as relaxed in r²SCAN", "program": "dft", "run_in": "r²SCAN", "by_quantity": ["Debye temperature, longitudinal speed of sound, transverse speed of sound: r²SCAN, from the elastic constants"], "in_general": "The elastic constants, from strained cells in the ground state's own method, give the speeds and the Debye temperature. Cahill's model gives the conductivity of a glass, and Slack's formula a rough one for the crystal, with no scattering calculated and the anharmonicity guessed from Poisson's ratio. In our test on 51 measured crystals, with r²SCAN's elastic constants, Slack's was typically off by a factor of 2.6, either way. The ground state's own program gives the stresses. Our own scripts fit the elastic constants to them, and apply the published formulas.", "caveats": ["The ground state's runs didn't search the filling of the open d or f shell, so a state of lower energy, perhaps with a gap, may have been missed."]}, "values": {"longitudinal_sound_speed_of_a_polycrystal_in_km/s": 4.26, "shear_sound_speed_of_a_polycrystal_in_km/s": 2.61, "Debye_mean_of_the_sound_speeds_in_km/s": 2.83, "highest_sound_speed_in_any_direction_in_km/s": 4.84, "lowest_sound_speed_in_any_direction_in_km/s": 2.23, "acoustic_impedance_of_a_polycrystal_in_MRayl": 25.7, "Debye_temperature_from_the_elastic_constants_in_K": 287, "least_lattice_thermal_conductivity_at_300_K_by_Cahill's_model_in_W/(m_K)": 0.58, "lattice_thermal_conductivity_at_300_K_by_Slack's_formula_in_W/(m_K)": null}, "structure": {"cell": {"a": 5.874}, "sites": [["Eu", "4a", 0, 0, 0], ["S", "4b", 0.5, 0.5, 0.5]], "relaxed_in": "r²SCAN", "starting_structure": "a measured one from the Crystallography Open Database"}, "notes_on_the_results": {"notes": ["Sound, from the elastic constants by the DFT code's r²SCAN: in a polycrystal 4.26 km/s lengthwise and 2.61 in shear, from a bulk modulus of 54.6 GPa, a shear modulus of 41.0 GPa and a density of 6.03 g/cm³. Its acoustic impedance is 25.7 MRayl.", "The three waves' speeds in km/s are 4.84, 2.23 and 2.23 along a. Over all directions they range from 2.23 to 4.84.", "Debye temperature: 287 K, from a mean speed of 2.83 km/s, which is over the single crystal's directions and weights the slowest waves most.", "Cahill's model gives 0.58 W/(m K) at 300 K for the conductivity that its lattice would have as a glass, which is roughly the least that it could have.", "In r²SCAN it is a metal, whose electrons carry and scatter heat, so Slack's estimate is left out."]}, "run_times": {"this_calculation": ["r²SCAN relaxation in a fixed cell for the elastic constants, 3 runs (2 atoms, 20×20×20 k-mesh, spin-polarised, 1 step): 11 to 41 s each on 16 vCPUs (Intel Xeon), summing to 90 s."]}}